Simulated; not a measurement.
{"material": "amorphous Si₈₁B₁₉ oxide", "nominal_atomic_percent": {"B": 6.54, "O": 65.58, "Si": 27.88}, "how_its_cells_were_made": "The learned potential PET-MAD-S 1.6 cooled 6 melts of about 99 atoms (starting temperature 4400 to 4500 K) at 120 K/ps, with its pressure corrected to DFT's, to 45% of their starting temperature, and then to 300 K in a few ps. VASP, in r²SCAN+rVV10 without spin, then relaxed each glass's atoms and volume at 0 K. Springs kept the hot anions from pairing. So fast a quench leaves more disorder than a real glass has, and the composition may really crystallise or unmix.", "cell": "Number 1 of 6. One cell's values scatter about the glass's.", "atoms_in_the_cell": {"B": 6, "O": 65, "Si": 28}, "structure": {"method": "A learned potential's quench, last relaxed in r²SCAN+rVV10 by our DFT code.", "cubic_cell_side_angstrom": 11.345, "positions_angstrom": {"B": [[10.14, 5.09, 3.8], [1.98, 2.39, 5.77], [10.94, 0.28, 8.28], [9.39, 10.23, 3.77], [5.83, 7.4, 3.82], [8.35, 0.56, 11.3]], "O": [[4.51, 1.86, 0.06], [6.76, 8.58, 9.11], [0.06, 5.28, 4.26], [9.83, 8.43, 10.05], [5.39, 1.24, 6.27], [10.86, 6.25, 8.97], [1.42, 0.56, 3.29], [3.47, 6.43, 11.3], [7.18, 1.26, 11.12], [6.45, 6.54, 7.52], [0.93, 3.98, 8.97], [1.84, 8.79, 7.39], [5.52, 6.92, 5.06], [5.42, 1.42, 9.09], [1.39, 7.3, 5.24], [5.4, 10.76, 10.84], [0.19, 1.49, 8.45], [6.85, 8.83, 0.95], [2.08, 6.37, 8.55], [0.52, 5.29, 6.76], [8.46, 10.13, 2.76], [5.75, 6.25, 10.04], [2.63, 5.05, 5.18], [5.26, 6.79, 2.74], [10.99, 9.97, 0.45], [4.27, 4.31, 3.26], [10.44, 1.73, 3.17], [8.63, 9.26, 7.43], [9.18, 4.35, 4.44], [5.08, 3.89, 5.73], [5.74, 10.48, 2.2], [10.84, 8.83, 6.21], [7.14, 2.67, 4.61], [8.97, 10.32, 5.07], [8.28, 6.4, 9.39], [10.87, 3.05, 0.94], [6.86, 4.85, 3.17], [2.2, 2.56, 7.09], [10.71, 10.21, 3.47], [1.62, 8.28, 11.34], [6.96, 11.12, 7.94], [1.56, 9.88, 4.95], [1.25, 3.19, 2.86], [3.44, 8.39, 9.48], [11.14, 7.69, 1.78], [9.91, 6.14, 0.05], [0.78, 5.3, 1.26], [8.65, 10.75, 10.63], [2.25, 3.25, 0.5], [6.71, 8.43, 3.68], [9.81, 5.58, 2.56], [6.07, 8.99, 6.64], [5.37, 4.89, 0.95], [1.56, 9.53, 2.29], [8.42, 3.01, 2.26], [10.38, 11.3, 7.07], [9.3, 1.02, 0.82], [7.04, 2.56, 7.3], [4.13, 8.86, 0.65], [4.09, 4.14, 10.16], [4.0, 7.38, 7.09], [2.55, 2.02, 9.59], [3.02, 2.53, 4.88], [0.73, 2.15, 5.26], [10.9, 10.74, 9.31]], "Si": [[9.74, 2.22, 1.78], [7.02, 9.46, 2.48], [7.9, 3.72, 3.62], [0.98, 3.7, 1.35], [6.21, 1.18, 7.7], [0.65, 8.89, 1.12], [3.76, 3.97, 4.76], [9.72, 9.95, 6.46], [6.16, 2.68, 5.89], [3.36, 2.81, 10.75], [0.76, 5.47, 8.34], [5.42, 5.18, 2.53], [5.52, 7.46, 6.57], [6.81, 6.94, 9.05], [2.84, 7.74, 8.13], [5.65, 1.0, 10.63], [1.09, 8.7, 5.95], [5.47, 9.74, 0.73], [1.16, 5.71, 5.35], [0.98, 10.38, 3.53], [0.64, 1.92, 3.65], [10.77, 6.18, 1.4], [9.73, 6.83, 9.95], [10.08, 9.97, 10.46], [3.18, 7.99, 11.03], [4.69, 5.43, 10.93], [7.08, 9.52, 7.81], [1.43, 2.5, 8.52]]}}, "density": {"method": "The volume that VASP's r²SCAN+rVV10 gave after the learned potential's quench.", "known_error": "It was 4% from the measured density (root mean square) in 45 oxide glasses and dense films.", "g_per_cm3": 2.15}, "thermal_conductivity": {"method": "Calculated by the harmonic theory of Allen and Feldman, in r²SCAN+rVV10 without spin, by our plane-wave PAW DFT code. That relaxed the cell's atoms again at its volume, to 0.003 eV/Å, and found its force constants by perturbation theory, at 500 eV and Γ. They were interpolated to 4×4×4 wavevectors, with the long-ranged forces of the Born charges. A mode's diffusivity sums its couplings to the others by the heat flux, and we gave that sum's delta function a Gaussian's standard deviation of 1.6 meV, which is four spacings of the lower half of the modes. The modes have Bose–Einstein statistics, and the structure is frozen at every temperature. Anharmonicity, the long free paths of sound waves, any electrons' heat and a film's interfaces are left out.", "known_error": "It usually reads low, and it failed its check on films. For about 55 bulk oxide glasses at room temperature, it gave a median 0.8 of the measured value, and 0.65 to 1.1 for eight in ten. About a quarter of those were measured as diffusivities, which we multiplied by our own heat capacities. For 19 oxide and nitride films the median was 0.8 too, but that range was 0.5 to 1.6, and it predicted the changes between one laboratory's films no better than assuming none. In–Zn and In–Ga–Zn oxides read 0.45 to 0.75, and no oxide of Hf or Zr could be checked. Other temperatures are nearly unchecked, and the cold values can be much lower still, as Si₃N₄'s was at 100 K.", "at_300_k_w_per_m_k": 0.954, "along_x_y_and_z_at_300_k_w_per_m_k": [1.02, 0.832, 1.01], "by_temperature_w_per_m_k": {"100 K": 0.472, "150 K": 0.658, "200 K": 0.789, "250 K": 0.883, "300 K": 0.954, "400 K": 1.05, "500 K": 1.11, "600 K": 1.15}}, "dielectric_response": {"method": "Perturbation theory in r²SCAN+rVV10 by our DFT code, on a shifted 2×2×2 mesh, with the ions' part from the harmonic modes at Γ. One soft mode can dominate that part in a cell.", "known_error": "These weren't themselves checked against measurements. In 356 oxide cells both constants were a median 2% above those of a method in VASP, whose static constant erred by about 25% against measured oxides. That one was 1.6 to 1.8 times too high for five of nine films with much La or Zr, and only 0.4 to 0.6 of the four highest measured constants, those of Nb₂O₅, SrTa₂O₆, LaLuO₃ and a bismuth borate.", "electronic_dielectric_constant": 2.13, "static_dielectric_constant": 3.65, "mean_born_charges_e": {"B": 2.24, "O": -1.59, "Si": 3.2}}, "run_times": ["r²SCAN+rVV10 relaxation, perturbation theory with a field and Allen–Feldman sums in our DFT code (99 atoms): 406 s on 16 vCPUs (AMD EPYC)."]}